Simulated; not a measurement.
{"formula": "C16H15N3O2", "space_group": "Cc", "property": "electric field gradients and quadrupole couplings", "method": {"name": "r²SCAN+rVV10", "program": "dft", "known_error": "In our tests on 74 crystals, 83 quadrupole couplings of various elements lay typically 10% from the measured ones, and within 25% four times in five, though small ones can be far off."}, "notes": ["The gradients are for atoms at rest. Vzz is the tensor's principal value of largest size. A coupling is the size of eQVzz/h, for the isotope's tabulated quadrupole moment Q (Stone, IAEA, INDC(NDS)-0833, 2021). A site's number counts its element's sites in the structure's order.", "Our tests had no ²H, and no ¹⁴N in a molecule. Where water or a CH₃, NH₃ or NH₄ group turns, a measured coupling is an average, and can be far smaller.", "The remaining notes are on the crystal's structure and ground state.", "In a crystal of molecules, the gap in r²SCAN+rVV10 was typically 35 to 45% narrower than by G₀W₀ in our tests."], "caution": "Some of these results are doubtful; see the notes after them.", "values": {"sites": {"C1": {"Vzz_1e21_V_per_m2": 4.4, "asymmetry": 0.06}, "C2": {"Vzz_1e21_V_per_m2": -3.61, "asymmetry": 0.29}, "C3": {"Vzz_1e21_V_per_m2": 2.04, "asymmetry": 0.42}, "C4": {"Vzz_1e21_V_per_m2": 2.1, "asymmetry": 0.23}, "C5": {"Vzz_1e21_V_per_m2": 3.17, "asymmetry": 0.09}, "C6": {"Vzz_1e21_V_per_m2": 2.97, "asymmetry": 0.02}, "C7": {"Vzz_1e21_V_per_m2": 1.99, "asymmetry": 0.68}, "C8": {"Vzz_1e21_V_per_m2": -1.64, "asymmetry": 0.57}, "C9": {"Vzz_1e21_V_per_m2": -2.39, "asymmetry": 0.38}, "C10": {"Vzz_1e21_V_per_m2": -2.78, "asymmetry": 0.53}, "C11": {"Vzz_1e21_V_per_m2": 2.63, "asymmetry": 0.15}, "C12": {"Vzz_1e21_V_per_m2": 2.88, "asymmetry": 0.24}, "C13": {"Vzz_1e21_V_per_m2": 2.09, "asymmetry": 0.17}, "C14": {"Vzz_1e21_V_per_m2": 2.14, "asymmetry": 0.3}, "C15": {"Vzz_1e21_V_per_m2": -3.46, "asymmetry": 0.23}, "C16": {"Vzz_1e21_V_per_m2": 4.57, "asymmetry": 0.09}, "H1": {"Vzz_1e21_V_per_m2": 2.69, "asymmetry": 0.08, "isotope": "2H", "quadrupole_coupling_size_MHz": 0.186, "highest_NQR_line_MHz": 0.143}, "H2": {"Vzz_1e21_V_per_m2": 2.93, "asymmetry": 0.07, "isotope": "2H", "quadrupole_coupling_size_MHz": 0.202, "highest_NQR_line_MHz": 0.155}, "H3": {"Vzz_1e21_V_per_m2": 2.88, "asymmetry": 0.08, "isotope": "2H", "quadrupole_coupling_size_MHz": 0.199, "highest_NQR_line_MHz": 0.153}, "H4": {"Vzz_1e21_V_per_m2": 2.83, "asymmetry": 0.05, "isotope": "2H", "quadrupole_coupling_size_MHz": 0.196, "highest_NQR_line_MHz": 0.149}, "H5": {"Vzz_1e21_V_per_m2": 2.79, "asymmetry": 0.07, "isotope": "2H", "quadrupole_coupling_size_MHz": 0.193, "highest_NQR_line_MHz": 0.148}, "H6": {"Vzz_1e21_V_per_m2": 2.84, "asymmetry": 0.09, "isotope": "2H", "quadrupole_coupling_size_MHz": 0.196, "highest_NQR_line_MHz": 0.151}, "H7": {"Vzz_1e21_V_per_m2": 2.79, "asymmetry": 0.08, "isotope": "2H", "quadrupole_coupling_size_MHz": 0.193, "highest_NQR_line_MHz": 0.149}, "H8": {"Vzz_1e21_V_per_m2": 2.85, "asymmetry": 0.05, "isotope": "2H", "quadrupole_coupling_size_MHz": 0.197, "highest_NQR_line_MHz": 0.15}, "H9": {"Vzz_1e21_V_per_m2": 2.88, "asymmetry": 0.08, "isotope": "2H", "quadrupole_coupling_size_MHz": 0.199, "highest_NQR_line_MHz": 0.153}, "H10": {"Vzz_1e21_V_per_m2": 2.91, "asymmetry": 0.06, "isotope": "2H", "quadrupole_coupling_size_MHz": 0.201, "highest_NQR_line_MHz": 0.154}, "H11": {"Vzz_1e21_V_per_m2": 2.71, "asymmetry": 0.09, "isotope": "2H", "quadrupole_coupling_size_MHz": 0.187, "highest_NQR_line_MHz": 0.144}, "H12": {"Vzz_1e21_V_per_m2": 2.69, "asymmetry": 0.1, "isotope": "2H", "quadrupole_coupling_size_MHz": 0.186, "highest_NQR_line_MHz": 0.144}, "H13": {"Vzz_1e21_V_per_m2": 2.74, "asymmetry": 0.09, "isotope": "2H", "quadrupole_coupling_size_MHz": 0.189, "highest_NQR_line_MHz": 0.146}, "H14": {"Vzz_1e21_V_per_m2": 2.76, "asymmetry": 0.09, "isotope": "2H", "quadrupole_coupling_size_MHz": 0.191, "highest_NQR_line_MHz": 0.148}, "H15": {"Vzz_1e21_V_per_m2": 2.69, "asymmetry": 0.09, "isotope": "2H", "quadrupole_coupling_size_MHz": 0.186, "highest_NQR_line_MHz": 0.144}, "O1": {"Vzz_1e21_V_per_m2": 17.5, "asymmetry": 0.78, "isotope": "17O", "quadrupole_coupling_size_MHz": 10.8, "highest_NQR_line_MHz": 2.97}, "O2": {"Vzz_1e21_V_per_m2": 17.5, "asymmetry": 0.76, "isotope": "17O", "quadrupole_coupling_size_MHz": 10.8, "highest_NQR_line_MHz": 2.98}, "N1": {"Vzz_1e21_V_per_m2": -9.32, "asymmetry": 0.19, "Vzz_axis": "at 65° to its shortest bond (to N)", "isotope": "14N", "quadrupole_coupling_size_MHz": 4.61, "highest_NQR_line_MHz": 3.68}, "N2": {"Vzz_1e21_V_per_m2": 8.26, "asymmetry": 0.98, "isotope": "14N", "quadrupole_coupling_size_MHz": 4.08, "highest_NQR_line_MHz": 4.06}, "N3": {"Vzz_1e21_V_per_m2": -5.26, "asymmetry": 0.47, "Vzz_axis": "at 89° to its shortest bond (to C)", "isotope": "14N", "quadrupole_coupling_size_MHz": 2.6, "highest_NQR_line_MHz": 2.25}}}, "structure": {"cell": {"a": 31.175, "b": 5.71, "c": 7.027, "beta": 96.7}, "sites": [["C", "4a", 0, 0.0377, 0], ["C", "4a", 0.0585, 0.2144, 0.4472], ["C", "4a", 0.0696, 0.4287, 0.3713], ["C", "4a", 0.0897, 0.0409, 0.4862], ["C", "4a", 0.1117, 0.4716, 0.3387], ["C", "4a", 0.132, 0.0856, 0.4528], ["C", "4a", 0.1437, 0.3009, 0.3799], ["C", "4a", 0.1878, 0.3523, 0.3454], ["C", "4a", 0.2217, 0.2046, 0.3193], ["C", "4a", 0.2978, 0.2985, 0.262], ["C", "4a", 0.3086, 0.0836, 0.1878], ["C", "4a", 0.3295, 0.4685, 0.3073], ["C", "4a", 0.3511, 0.0383, 0.1565], ["C", "4a", 0.3715, 0.4242, 0.2744], ["C", "4a", 0.3825, 0.2104, 0.197], ["C", "4a", 0.4413, 0.0413, 0.6462], ["H", "4a", 0.0177, 0.1302, 0.1205], ["H", "4a", 0.0447, 0.4404, 0.8374], ["H", "4a", 0.0819, 0.1267, 0.0454], ["H", "4a", 0.1202, 0.3629, 0.7779], ["H", "4a", 0.1562, 0.0501, 0.9846], ["H", "4a", 0.2244, 0.0161, 0.3174], ["H", "4a", 0.2841, 0.0502, 0.6547], ["H", "4a", 0.3209, 0.3674, 0.8698], ["H", "4a", 0.3588, 0.1293, 0.5972], ["H", "4a", 0.3965, 0.4463, 0.8104], ["H", "4a", 0.4239, 0.1349, 0.5259], ["H", "4a", 0.4401, 0.141, 0.7784], ["H", "4a", 0.4748, 0.0168, 0.6206], ["H", "4a", 0.4665, 0.5151, 0.026], ["H", "4a", 0.5014, 0.3614, 0.3685], ["O", "4a", 0.0162, 0.1928, 0.4796], ["O", "4a", 0.4246, 0.1889, 0.1654], ["N", "4a", 0.2021, 0.4227, 0.8339], ["N", "4a", 0.2424, 0.4233, 0.8028], ["N", "4a", 0.2549, 0.3502, 0.294]], "relaxed_in": "r²SCAN+rVV10", "starting_structure": "a measured one from the Crystallography Open Database"}, "ground_state": {"method": "r²SCAN+rVV10", "program": "dft", "energy_above_hull_meV_per_atom": 251, "magnetic_order": "none"}, "notes_on_the_results": {"notes": ["By Löwdin's projections, N1's p orbital along the axis of Vzz holds 1.55 electrons, and the two across it 1.10 each on average; N2's p orbital along the axis of Vzz holds 0.93 electrons, and the two across it 1.35 each on average; N3's p orbital along the axis of Vzz holds 1.43 electrons, and the two across it 1.15 each on average. These counts move charge from anions to cations, so they compare only between sites with like neighbours, and to about 0.03 electron. In our tests such counts followed large changes of a gradient, but not always those of about 10%.", "Where the asymmetry is near 1, Vzz's sign and axis say little.", "The remaining notes are on the crystal's structure and ground state.", "Its volume ends 8% smaller and its cell's c ends 8% shorter than in the measured structure from which it began. The calculation leaves out thermal and zero-point expansion."]}, "run_times": {"this_property": ["r²SCAN+rVV10 single point with electric field gradients (72 atoms, 64 k-points): 44 s on 16 vCPUs (Intel Xeon).", "r²SCAN+rVV10 single point (72 atoms, 64 k-points): 40 s on 16 vCPUs (AMD EPYC).", "Together these used 22 vCPU-minutes."]}}